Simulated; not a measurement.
{"title": "Diffusion of Ca through Ta₂N, by Ta vacancies", "series": ["Ca in conducting nitrides, on a metal's site", "Guests in Ta₂N, on the Ta site"], "method": "Plane-wave PAW DFT in our DFT code, in a neutral periodic cell of the ideal crystal, of fixed size, at 0 K, with no zero-point energy or spin–orbit coupling. The learned potential PET-OMat-S 1.0 proposed starting structures, and gives none of the values. r²SCAN relaxed them with quicker settings: a 2×2×2 k-mesh, a smearing of 0.2 eV, coarser grids, larger cores for a host's late metals, and plane waves that fade out around 390 eV. r²SCAN's energies are single points at those structures, on a 6×6×6 mesh (interpolated from a coarser one) with that cutoff at 510 eV and a search for lower electronic and magnetic states, and are extrapolated from a smearing of 0.1 eV to none. PBEsol, RPBE and optB86b-vdW gave single points on the coarse mesh, with spin only where r²SCAN has moments and with those structures stretched to each one's own lattice, and take r²SCAN's correction for the mesh. Tantalum has 13 valence electrons.", "search": "The potential found 27 forms and tried 108 paths between them. r²SCAN then made 18 relaxations, screened the saddles that could matter by single points, and made 16 climbing-image elastic bands, from bent starts. No saddle's vibrations were calculated. The search allows one vacancy, within 5.5 Å of the guest, and at most one host atom on a wrong site, so it leaves out clusters of vacancies. This is diffusion through the perfect lattice, while in a real film grain boundaries are often much faster.", "definitions": "The migration barrier is the highest saddle of the lowest path found on which the guest can travel without end, over the defect's lowest form. The pair has to travel as a whole, so the vacancy must also get round the guest, or leave it and come back. A binding energy is positive where the two attract. The activation energies are the highest saddle over the lone guest on its site, with and without the cost of making the vacancy, and hold at low temperature while few guests are paired. But where a vacancy costs less than the binding energy, most guests on these sites are paired in equilibrium, so the one with equilibrium vacancies counts from the pair, and equals the migration barrier. Clusters aren't allowed for. A guest that prefers another sort of site has to pay that difference too. A removed host atom goes to a reservoir at either of two limits. Each is where the host meets that pure element (body-centred cubic Ta; N₂ gas) or, if that comes first, where the other element's vacancies cost nothing. Each method has its own limits, which are named as in r²SCAN. These are outer bounds, which ignore antisites, the host's other compounds and any that the guest would form. A relaxation volume is by how much the defect would swell the crystal at a fixed shape (which the bulk modulus also assumes), and directions are on the conventional cell's three axes.", "known_errors": "Against measurements, the main method's activation energies with equilibrium vacancies, taken at a pure element's chemical potential or midway between the two and not at these records' narrower limits, were 51% off on average (2.25 eV, and at worst 101% too high, for Mo in MoSi₂) for 10 cases in TiC, ZrC, NbC, NiAl, MoSi₂, TiSi₂, CoSi₂ and TiN, and 9 were too high. That misses our mark for the values. The other functionals erred alike. The cell's size and the search's limits explain a part. The rest, which wasn't tested, is probably that real samples are off stoichiometry, and diffuse by clusters of defects or along boundaries. So diffusion in a real film may be many decades faster. The barrier wasn't checked apart from the other terms. In tests, a final mesh 1.6 times as dense moved 9 barriers by 0.01 eV on average (0.4% of their size, and 0.03 eV at most), and 21 vacancies' formation energies by 0.03 eV on average (1.4% of their size, and 0.13 eV at most). Cells of twice the size moved 14 barriers by 0.09 eV on average (3.0% of their size, and 0.39 eV at most), and 12 vacancies' formation energies by 0.07 eV on average (2.3% of their size, and 0.29 eV at most). VASP in our DFT code's place moved 7 barriers by 0.01 eV on average (0.3% of their size, and 0.02 eV at most), and 4 vacancies' formation energies by 0.01 eV on average (0.3% of their size, and 0.02 eV at most). The search can miss a lower path or form. Of 53 routes that a test searched again, twice as hard and with other potentials, 4 ended with a saddle or a resting form over 0.1 eV lower, and 2 with one that much higher, by up to 23% of the barrier. Binding energies are less sure in proportion. The denser mesh moved 7 of them by 0.03 eV on average (9% of their size, and 0.06 eV at most), and the larger cells moved 10 by 0.04 eV (10%, and 0.14 eV at most).", "host": {"name": "Ta₂N", "structure": "ε-Fe₂N type, a hexagonal metal with half its octahedral holes filled", "space_group": "P-31m (162)", "r²SCAN lattice constants, Å": [5.29, 5.29, 4.931], "r²SCAN bulk modulus, GPa": 298, "supercell": "108 sites, at least 11.67 Å from their images", "formation energy, eV per atom": {"r²SCAN": -1.03, "PBEsol": -1.06, "RPBE": -0.78, "optB86b-vdW": -1.03}, "r²SCAN mean Bader charges, e": {"Ta": 0.93, "N": -1.86}, "r²SCAN chemical potentials, in eV from the pure elements'": {"Ta-rich": {"Ta": 0.0, "N": -3.09}, "N-rich": {"Ta": -1.54, "N": 0.0}}}, "values": {"migration barrier, eV": {"r²SCAN": 3.9, "PBEsol": 3.94, "RPBE": 3.7, "optB86b-vdW": 3.78}, "vacancy's formation energy, eV": {"against pure Ta": {"r²SCAN": 2.55, "PBEsol": 2.77, "RPBE": 2.24, "optB86b-vdW": 2.67}, "Ta-rich": {"r²SCAN": 2.55, "PBEsol": 2.77, "RPBE": 2.24, "optB86b-vdW": 2.67}, "N-rich": {"r²SCAN": 1.0, "PBEsol": 1.18, "RPBE": 1.06, "optB86b-vdW": 1.12}}, "activation energy with equilibrium vacancies, eV": {"Ta-rich": {"r²SCAN": 6.21, "PBEsol": 6.44, "RPBE": 5.7, "optB86b-vdW": 6.22}, "N-rich": {"r²SCAN": 4.67, "PBEsol": 4.86, "RPBE": 4.52, "optB86b-vdW": 4.68}}, "binding energy of the lowest pair, eV": {"r²SCAN": 0.24, "PBEsol": 0.27, "RPBE": 0.24, "optB86b-vdW": 0.23}, "activation energy at a fixed concentration of vacancies, eV": {"r²SCAN": 3.67, "PBEsol": 3.68, "RPBE": 3.46, "optB86b-vdW": 3.56}, "r²SCAN binding energy of a pair 5.29 Å apart, partly with the quicker settings, eV": 0.01, "the path's highest hop that moves the guest": {"in which": "the guest moves 2.82 Å", "its top over the lowest pair, eV": {"r²SCAN": 2.07, "PBEsol": 2.13, "RPBE": 1.96, "optB86b-vdW": 2.05}}, "directions": "That barrier is for travel within the (0 0 1) plane or any equivalent. A vacancy that goes further than 5.5 Å from the guest wasn't tried, and might open more directions at that barrier.", "migration barrier in all three dimensions (an upper bound), eV": {"r²SCAN": 4.45, "PBEsol": 4.44, "RPBE": 4.24, "optB86b-vdW": 4.29}, "agreement": "r²SCAN, PBEsol, RPBE and optB86b-vdW put the migration barrier from 3.70 to 3.94 eV, a spread of 6% of r²SCAN's value."}, "rates": {"about": "Each is log₁₀ of a rate in s⁻¹, as ν exp(−E/kT) with that functional's energy. ν is 3.3 THz, the frequency in a sine-shaped well of the limiting hop's r²SCAN height, length and mass. That leaves out the entropy and the number of equivalent hops, which can add two or more decades, and an error of 0.1 eV is 0.75 decades at 400 °C.", "one pair's passages over the highest saddle": {"100 °C": {"r²SCAN": -40.2, "PBEsol": -40.7, "RPBE": -37.4, "optB86b-vdW": -38.6}, "400 °C": {"r²SCAN": -16.7, "PBEsol": -17.0, "RPBE": -15.2, "optB86b-vdW": -15.8}, "800 °C": {"r²SCAN": -5.8, "PBEsol": -6.0, "RPBE": -4.8, "optB86b-vdW": -5.3}}}, "the lowest form, in r²SCAN": {"form": "The guest is on a site of Ta, 0.19 Å from its centre. Empty site: Ta (2.8 Å from the guest).", "guest's nearest atoms' distances, Å": {"N": [2.26, 2.27, 2.27]}, "guest's Bader charge, e": 1.19, "guest's Bader volume, Å³": 11.4, "guest's moment, μB": 0.0, "relaxation volume, Å³": 0.4, "atoms around the guest (x y z from it, Å)": "N 1.91 0.00 1.20; N -0.79 -1.59 -1.42; N -0.79 1.59 -1.42; Ta -2.57 1.56 -0.12; Ta -2.57 -1.56 -0.12; Ta 1.03 -1.57 2.37; Ta 1.03 1.57 2.37; Ta -1.64 0.00 -2.60; Ta 0.11 -3.08 -0.16; Ta 0.11 3.08 -0.16; Ta 2.76 -1.53 -0.08; Ta 2.76 1.53 -0.08; Ta 0.98 1.56 -2.65; Ta 0.98 -1.56 -2.65"}, "the highest saddle, in r²SCAN": {"on a hop in which": "an atom of Ta moves 2.95 Å", "that atom's nearest atoms' distances, Å": {"N": [2.0, 2.44, 2.58], "Ta": [2.59]}, "guest's nearest atoms' distances, Å": {"N": [2.25, 2.28, 2.3]}, "guest's Bader charge, e": 1.2, "guest's Bader volume, Å³": 10.8, "guest's moment, μB": 0.0, "relaxation volume, Å³": 4.8, "atoms around the guest (x y z from it, Å)": "N -0.89 -1.58 -1.33; N -0.84 1.65 -1.32; N 1.94 0.09 1.22; Ta 1.02 -1.42 2.43; Ta -1.65 0.05 -2.53; Ta -1.73 0.07 2.49; Ta 0.20 -3.03 -0.07; Ta 1.00 1.61 2.38; Ta -2.57 1.66 -0.03; Ta 0.95 -1.50 -2.57; Ta 2.79 -1.45 0.00; Ta 0.09 3.16 -0.09; Ta 0.95 1.64 -2.57; Ta 2.75 1.62 -0.03"}, "path": {"about": "Energies here are r²SCAN's with the quicker settings, over form A, which is the lowest with the final ones. These hops can be repeated without end, and each round advances the guest by 2.65 Å along [0 1 0] on average.", "forms": {"A": {"energy, eV": 0.0, "form": "The guest is on a site of Ta, 0.19 Å from its centre. Empty site: Ta (2.8 Å from the guest)."}, "B": {"energy, eV": 0.22, "form": "The guest is on a site of Ta, 0.03 Å from its centre. Empty site: Ta (5.3 Å from the guest)."}, "C": {"energy, eV": 0.28, "form": "The guest is on a site of Ta, 0.02 Å from its centre. Empty site: Ta (5.2 Å from the guest)."}, "D": {"energy, eV": 0.34, "form": "The guest is on a site of Ta, 0.13 Å from its centre. Empty site: Ta (2.9 Å from the guest)."}, "E": {"energy, eV": 0.32, "form": "The guest is on a site of Ta, 0.01 Å from its centre. Empty site: Ta (5.3 Å from the guest)."}, "F": {"energy, eV": 0.5, "form": "The guest is on a site of Ta, 0.02 Å from its centre. Empty site: Ta (4.3 Å from the guest)."}, "G": {"energy, eV": 0.26, "form": "The guest is on a site of Ta, 0.13 Å from its centre. Empty site: Ta (2.9 Å from the guest)."}}, "hops": [{"from": "B", "to": "C", "in which": "an atom of Ta moves 2.83 Å", "top, eV": 3.46}, {"from": "C", "to": "D", "in which": "an atom of Ta moves 2.8 Å", "top, eV": 3.51}, {"from": "D", "to": "E", "in which": "an atom of Ta moves 2.95 Å", "top, eV": 3.89}, {"from": "E", "to": "F", "in which": "an atom of Ta moves 2.85 Å", "top, eV": 3.74}, {"from": "F", "to": "G", "in which": "an atom of Ta moves 2.85 Å", "top, eV": 3.83}, {"from": "G", "to": "D", "in which": "the guest moves 2.82 Å", "top, eV": 2.08}, {"from": "D", "to": "C", "in which": "an atom of Ta moves 2.8 Å", "top, eV": 3.51}, {"from": "C", "to": "B", "in which": "an atom of Ta moves 2.83 Å", "top, eV": 3.46}]}, "run_times": ["r²SCAN relaxation of the perfect supercell, in our DFT code (108 atoms): 62 s on 16 vCPUs (AMD EPYC).", "r²SCAN single points at the full cutoff, on the fine mesh with a search for lower electronic states, and on the coarse mesh, in our DFT code, 2 runs (107 to 108 atoms): 356 to 373 s each on 32 vCPUs (AMD EPYC).", "single points in PBEsol, RPBE, optB86b-vdW, in our DFT code, 2 runs (107 to 108 atoms): 112 to 140 s each on 8 vCPUs (AMD EPYC).", "relaxations of a reference crystal or molecule in each functional, in our DFT code, 8 runs (1 to 9 atoms): 5 to 60 s each on 8 vCPUs (AMD EPYC).", "a search for forms and paths with the learned potential PET-OMat-S 1.0, which only proposes structures (107 atoms): 968 s on 8 vCPUs (AMD EPYC).", "a stretch of the search for the lowest path, which is many r²SCAN relaxations and elastic bands, in our DFT code (107 atoms): 253 s on one H100.", "r²SCAN single points at the full cutoff, on the fine mesh with a search for lower electronic states, and on the coarse mesh, in our DFT code, 8 runs (107 to 108 atoms): 32 to 47 s each on one H100.", "single points in PBEsol, RPBE, optB86b-vdW, in our DFT code, 2 runs (107 to 108 atoms): 11 to 38 s each on one H100.", "a search for single sites' forms with the learned potential PET-OMat-S 1.0, which only proposes structures, 2 runs (107 to 108 atoms): 57 to 506 s each on 4 vCPUs (AMD EPYC).", "r²SCAN relaxations of one site, in our DFT code, 2 runs (107 to 108 atoms): 114 to 264 s each on 8 vCPUs (AMD EPYC, AMD EPYC 9755)."]}